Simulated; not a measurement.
{"formula": "Ba3Sr3Ge4", "space_group": "Amm2", "property": "magnetic moments under pressure", "method": {"name": "r²SCAN, from cells of slightly less and more volume with the shape and atoms relaxed, at 0 K", "program": "dft", "known_error": "In our tests of r²SCAN on three strongly magnetic metals, the net moment's fall with pressure was within 12% of the measured one in two of them, but three times too small in YFe₂, and in 29 crystals whose d ln m/d ln V was 1 or more, another meta-GGA found no magnetic order in half, and typically differed by a factor of two in the rest."}, "caution": "Some of these results are doubtful; see the notes after them.", "values": {"log_moment_slope_with_log_volume": 0.24, "hydrostatic_bulk_modulus_GPa": 30.0}, "structure": {"cell": {"a": 4.983, "b": 11.906, "c": 11.721}, "sites": [["Ba", "2a", 0, 0, 0], ["Ba", "4d", 0, 0.1695, 0.3318], ["Sr", "2a", 0, 0, 0.6567], ["Sr", "4e", 0.5, 0.2491, 0.5811], ["Ge", "2b", 0.5, 0, 0.224], ["Ge", "2b", 0.5, 0, 0.4451], ["Ge", "4e", 0.5, 0.1055, 0.824]], "relaxed_in": "r²SCAN", "starting_structure": "a calculated one from the Alexandria database"}, "ground_state": {"method": "r²SCAN", "program": "dft", "energy_above_hull_meV_per_atom": 88, "magnetic_order": "antiferromagnetic"}, "notes_on_the_results": {"notes": ["With 2% less and more volume (steps of 0.02 in ln V), and the shape and atoms relaxed, in the same magnetic order, the pressure changes by +0.63 and −0.58 GPa, which is a bulk modulus of 30.0 GPa. Each 1% of volume changes a by 0.30%, b by 0.34% and c by 0.36%.", "The integral of the spin density's size, which is 0.17 μB per atom, changes by −0.52% when squeezed and by +0.42% when stretched, so d ln m/d ln V is 0.24.", "Its elastic constants didn't settle whether the structure is mechanically stable, and these results are for it with its symmetry kept.", "The remaining notes are on the crystal's structure and ground state.", "Only some starts reach its moments, and DFT often gives such a metal moments that the real one lacks, so this one's may not be real."]}, "run_times": {"this_property": ["r²SCAN relaxation in a fixed cell, 6 runs (20 atoms, 144 k-points, spin-polarised): from 1.9 min (2 steps) to 4.2 min (4 steps) on 16 vCPUs (Intel Xeon), summing to 17 min."]}}